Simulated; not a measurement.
{"formula": "Ba2Sr3Al5Ge", "space_group": "P-6m2", "property": "relaxed structure and formation energy", "method": {"name": "r²SCAN", "program": "dft", "known_error": "On alloys and other crystals with few anions or none in our tests, it missed measured formation enthalpies by 0.05 eV per atom and volumes by 1.5% on average. Its competing phases and elements may have used any of our builds. Put on one zero, their energies agreed within 0.13 meV per atom in nine of ten, but about one magnetic run in fifty ended in another state."}, "notes": ["A learned potential took the relaxation's first steps, and DFT finished it. No distortion of lower symmetry was looked for, except any that an order of spins or orbitals brings, so the crystal may be unstable against one.", "The hull is built from a list of measured and predicted phases of these elements, in the same method. Most of those were relaxed by a learned potential and then loosely by DFT, which in a few left the potential's cell as it was.", "The states at the Fermi level are averaged over about 0.1 eV.", "A label such as Sr1 counts that element's sites, in the structure's order.", "The formation energy is relative to bcc Ba, fcc Sr (ferromagnetic in r²SCAN, unlike the real metal; the moments lower that metal by about 8 meV per Sr atom), fcc Al and diamond Ge.", "Our list of phases has no other structure of this formula, so none was compared."], "structure": {"cell": {"a": 5.858, "c": 10.838}, "sites": [["Ba", "2g", 0, 0, 0.194], ["Sr", "1c", "1/3", "2/3", 0], ["Sr", "2i", "2/3", "1/3", 0.3228], ["Al", "2h", "1/3", "2/3", 0.3142], ["Al", "3k", 0.1585, 0.8415, 0.5], ["Ge", "1e", "2/3", "1/3", 0]], "relaxed_in": "r²SCAN", "before_relaxation": {"source": "a calculated one from the Open Quantum Materials Database", "space_group": "P-6m2", "cell": {"a": 5.889, "c": 10.859}, "sites": [["Ba", "2g", 0, 0, 0.1948], ["Sr", "1c", "1/3", "2/3", 0], ["Sr", "2i", "2/3", "1/3", 0.3251], ["Al", "2h", "1/3", "2/3", 0.3133], ["Al", "3k", 0.1581, 0.8419, 0.5], ["Ge", "1e", "2/3", "1/3", 0]]}}, "values": {"formation_energy_eV_per_atom": -0.382, "energy_above_hull_meV_per_atom": 18, "cohesive_energy_eV_per_atom": 3.23, "band_gap_eV": 0.0, "states_at_fermi_level_per_eV_per_atom": 0.26, "unenhanced_sommerfeld_coefficient_mJ_per_K2_per_mol_of_atoms": 0.6, "density_g_per_cm3": 3.84, "volume_Å3_per_atom": 29.28, "magnetic_order": "none", "dimensions_of_bonding": 3, "is_polar": false, "nearest_neighbours_Å": {"Al–Al": 2.68, "Sr–Al": 3.38, "Sr–Ge": 3.38, "Ba–Al": 3.62}, "neighbours": {"Ba": "6 Al (3 at 3.62 and 3 at 3.69 Å), 6 Sr (3 at 3.66 and 3 at 3.98 Å), 3 Ge at 3.98 Å and 1 Ba at 4.20 Å", "Sr1": "3 Ge at 3.38 Å, 2 Al at 3.41 Å and 6 Ba at 3.98 Å", "Sr2": "9 Al (3 at 3.38 and 6 at 3.50 Å), 1 Ge at 3.50 Å, 3 Ba at 3.66 Å and 1 Sr at 3.84 Å", "Al1": "3 Al at 2.68 Å, 4 Sr (3 at 3.38 and 1 at 3.41 Å) and 3 Ba at 3.62 Å", "Al2": "6 Al (2 at 2.68, 2 at 2.79 and 2 at 3.07 Å), 4 Sr at 3.50 Å and 2 Ba at 3.69 Å [icosahedron]", "Ge": "5 Sr (3 at 3.38 and 2 at 3.50 Å) and 6 Ba at 3.98 Å"}, "lowest_mixture_of_other_formulas": [{"formula": "BaSr4Al9", "space_group": "R-3m", "share_of_atoms": 0.489, "formation_energy_eV_per_atom": -0.304, "structure_is_from": "OQMD"}, {"formula": "BaSrGe", "space_group": "Pnma", "share_of_atoms": 0.273, "formation_energy_eV_per_atom": -0.663, "structure_is_by_analogy": true}, {"formula": "Ba7Al10", "space_group": "R-3m", "share_of_atoms": 0.136, "formation_energy_eV_per_atom": -0.299, "structure_is_from": "the Materials Project"}, {"formula": "Sr7Al10", "space_group": "R-3m", "share_of_atoms": 0.102, "formation_energy_eV_per_atom": -0.29, "structure_is_by_analogy": true}], "energy_above_that_mixture_meV_per_atom": 18}, "notes_on_the_results": {"notes": ["No moments survive from a start with parallel spins."]}, "run_times": {"relaxation_and_ground_state": ["The learned potential PET-MAD, first guess at the structure, which DFT may not use (11 atoms): 14 s on 4 vCPUs (AMD EPYC).", "r²SCAN single point, 4 runs (11 atoms): from 10 s (144 k-points, light settings) to 21 s (405 k-points) on 4 vCPUs (AMD EPYC), summing to 71 s.", "r²SCAN relaxation (11 atoms, 196 k-points, 4 steps): 11 s on 16 vCPUs (AMD EPYC).", "r²SCAN single point with band energies (11 atoms, 196 k-points, bands at 84 k-points): 15 s on 16 vCPUs (AMD EPYC).", "Together these used 13 vCPU-minutes."]}}